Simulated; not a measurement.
{"formula": "Ca2NiCu4Ga3", "space_group": "P-4m2", "property": "electric field gradients and quadrupole couplings", "method": {"name": "r²SCAN", "program": "dft", "known_error": "In our tests on 74 crystals, 83 quadrupole couplings of various elements lay typically 10% from the measured ones, and within 25% four times in five, though small ones can be far off."}, "caution": "Some of these results are doubtful; see the notes after them.", "structure": {"cell": {"a": 4.022, "c": 10.367}, "sites": [["Ca", "2g", 0, 0.5, 0.2442], ["Ni", "1a", 0, 0, 0], ["Cu", "1c", 0.5, 0.5, 0.5], ["Cu", "1d", 0, 0, 0.5], ["Cu", "2g", 0, 0.5, 0.868], ["Ga", "1b", 0.5, 0.5, 0], ["Ga", "2g", 0, 0.5, 0.6329]], "relaxed_in": "r²SCAN", "starting_structure": "a calculated one from the Alexandria database"}, "values": {"sites": null}, "ground_state": {"method": "r²SCAN", "program": "dft", "energy_above_hull_meV_per_atom": 97, "magnetic_order": "none"}, "notes_on_the_results": {"notes": ["The gradients are for atoms at rest. Vzz is the tensor's principal value of largest size, in 10²¹ V/m², and η its asymmetry. C_Q is the size of eQVzz/h, for ⁶³Cu, which has spin 3/2 and Q = −220 mb (Stone, IAEA, INDC(NDS)-0833, 2021). A site's number counts its element's sites in the structure's order. None is given as a value, since a gradient at Cu didn't settle.", "The gradient at Cu1 didn't settle, since its Vzz of about +0.26 changes by 0.07 on a coarser mesh of k-points.", "The gradient at Cu2 didn't settle, since its Vzz of about +0.09 changes by 0.09 on a coarser mesh of k-points.", "At Cu3, Vzz = +1.32 at right angles to c and η = 0.66, so ⁶³Cu has C_Q = 7.04 MHz and its NQR line at 3.77 MHz.", "By Löwdin's projections, Cu3's d orbitals hold 9.72 electrons, and dxy + dx²−y² − (dxz + dyz)/2 − dz² is +0.02, with z along the axis of Vzz. These counts move charge from anions to cations, so they compare only between sites with like neighbours, and to about 0.03 electron. A positive imbalance makes Vzz more positive, but uneven p orbitals, which aren't counted, often outweigh it.", "Vzz at other sites: Ca +0.53, Ni −1.18, Ga1 −1.46, Ga2 −1.12.", "At another element's site that isn't called unsure, a coarser mesh of k-points may change the gradient by up to a quarter, or by 0.04 × 10²¹ V/m² where it is small."]}, "run_times": {"this_property": ["r²SCAN single point with electric field gradients (10 atoms, 2,400 k-points): 40 s on 16 vCPUs (AMD EPYC).", "r²SCAN single point with electric field gradients (10 atoms, 1,152 k-points): 1.8 min on 4 vCPUs (Intel Xeon).", "r²SCAN single point (10 atoms, 576 k-points): 66 s on 4 vCPUs (Intel Xeon).", "Together these used 22 vCPU-minutes."]}}